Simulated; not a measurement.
{"molecule": "MoO2Cl2(NMe3)", "what": "How dichlorodioxo(trimethylamine)molybdenum ionises, takes up an electron and breaks into ions, in the gas", "formula": "C3H9Cl2MoNO2", "ligands": {"NMe3": "trimethylamine"}, "about": "Each species is calculated as one molecule in vacuum, in its lowest form found. Molecules are chosen to fill series, and some have never been made.", "series": ["The ions of MoO2Cl2L (L neutral), in the gas", "Ions by the loss of O from MoO2Cl2L (L neutral), in the gas", "Ions by the loss of Cl from MoO2Cl2L (L neutral), in the gas", "Ions by the loss of L from MoO2Cl2L (L neutral), in the gas"], "method": {"program": "PySCF 2.15.1, with density fitting. Our own code converges most of its orbitals, by direct minimisation, moves the atoms, and does some of its sums in a faster order.", "structures": "Relaxed in ωB97X-D3(BJ) and def2-TZVP (def2-SVP on C and H past 12 atoms), with core potentials beyond Kr, and with diffuse s and p functions for an anion. Differences of its forces gave the harmonic vibrations. Hirshfeld's charges and spins rest on spherical, spin-restricted Hartree–Fock atoms in their ground configurations, with fractional fillings.", "search": "A neutral's shapes, conformers and spins were searched with the learned potential OrbMol-v2, and then with DFT. Each ion was relaxed in its likely spins, first in def2-SVP, from the neutral's structure, from forms that the potential proposed and, with up to 8 atoms, from stretched and bent ones. It's the lowest form that any start reached, even if its bonds changed. Other isomers weren't searched for, and may lie lower.", "energies": "Differences of single points on those structures, with all electrons and scalar relativity (X2C), in x2c-TZVPPall with diffuse s, p and d functions (on H, x2c-TZVPall with a diffuse s). Each electronic state is the lowest found in ωB97X-D3(BJ), and the other methods start from it. Open shells are unrestricted, and so is a singlet where that was found to lower it. The main method is ωB97M-V, whose VV10 term is added after convergence, and B2GP-PLYP is a double hybrid. Each species has the spin that is lowest in ωB97M-V, unless all three other functionals put another lower. PBE0, and r²SCAN more so, tend to spread a hole or an extra electron too widely, which makes such ions too stable. An anion counts only if it holds its electron, in ωB97M-V and at its own structure, since the energy of one that doesn't depends on the basis.", "shared_terms": "Every method's value includes the same spin–orbit shift, from two-component X2C with Boettger's screening, in a split-valence basis, with 30% exact and 70% non-collinear Slater exchange, whose spin part is scaled where a transition metal's spin would otherwise change. In tests that scaling itself lowered a state by up to 0.14 eV (2% of an ionisation energy), and which states had it isn't recorded. The shift can also miss much of a degenerate level's lowering, which matters most in small radicals of heavy metals. Adiabatic values and thresholds are for 0 K, with the same unscaled zero-point energies. Vertical ones have none. An affinity is positive where the anion lies below the neutral.", "neutrals_whose_search_was_refined_in_PBE0-D3(BJ)_in_dft": ["MoO2Cl2(NMe3)", "MoO2Cl2", "NMe3"]}, "checks_against_measurements": ["On 24 measured vertical ionisation energies of transition metals' compounds (d⁰ and d¹⁰ halides and oxides, metallocenes and two carbonyls), ωB97M-V is off by a mean of 0.22 eV (2.3%), which passes the limit of 5% that was set beforehand, as do its trends. It had no case like this one, so this counts as unchecked.", "On 23 measured adiabatic ionisation energies of transition metals' compounds (small oxides, carbonyls, Cp compounds and three monofluorides), ωB97M-V is off by a mean of 0.22 eV (2.9%), which passes the limit of 5% that was set beforehand, as do its trends. It had no case like this one, so this counts as unchecked.", "On 36 measured adiabatic electron affinities of transition metals' compounds (mostly oxides and carbonyls, with only two halides), ωB97M-V is off by a mean of 0.20 eV (9.8%), which passes the limit of 12% that was set beforehand, as do its trends. It had no case like this one, so this counts as unchecked.", "On 14 measured vertical detachment energies (two thirds of them of metal halides' closed-shell anions), ωB97M-V is off by a mean of 0.13 eV (2.7%), but that is too few to judge. It gave no value for 1 more. Its mean signed error is -2.0%, and its largest is 0.22 eV. Its differences between related molecules are 17% off, and 5 of the 5 that are clearly not zero have the right sign. The other methods' mean errors are PBE0-D3(BJ) 11.1% on 14, r²SCAN-D4 15.0% on 14, B2GP-PLYP-D3(BJ) 5.4% on 14, CCSD(T) 1.2% on 14.", "On 16 measured thresholds of dissociative ionisation (of halomethanes, three hydrides and three carbonyls), ωB97M-V is off by a mean of 0.25 eV (2.1%), which passes the limit of 3% that was set beforehand, as do its trends. It had no case like this one, so this counts as unchecked.", "Vertical affinities and the other thresholds have no check of their own."], "check_of_the_search": "120 of these molecules, of up to 25 atoms, were drawn at random and calculated again from other starts, with twice the search. Of 63 main-group ones, 59 kept their ionisation energies and adiabatic affinity within 0.05 eV (about 0.5% of an ionisation energy), and in 1 a value changed by over 0.2 eV or only one search found the ion. Of 57 with a transition metal, 54 kept their ionisation energies and adiabatic affinity within 0.05 eV (about 0.5% of an ionisation energy), and in none a value changed by over 0.2 eV or only one search found the ion.", "check_in_a_second_code": "Psi4 1.11 repeated ωB97M-V's single points for 56 small molecules drawn at random, from its own first guess and with no search for the electronic state. Of 99 adiabatic ionisation energies and affinities, 88 agree within 0.02 eV (about 0.2% of an ionisation energy, or 1% of an affinity), and 9 differ by over 0.1 eV. In 8 of those Psi4's total energies are the higher, as they would be if it stopped in a higher state. The median difference is 0.3 meV. ", "doubts": ["Some of these results are doubtful; see the notes after them."], "ionisation": {"vertical_ionisation_energy": {"eV": {"ωB97M-V": 10.57, "PBE0-D3(BJ)": 10.24, "r²SCAN-D4": 9.97, "B2GP-PLYP-D3(BJ)": 10.91}, "agreement": "They agree on its sign, and span 0.94 eV (9% of ωB97M-V's).", "of_which_eV": {"spin–orbit": -0.02}}, "adiabatic_ionisation_energy": {"the_ion_is": "loosely held pieces", "eV": {"ωB97M-V": 8.24, "PBE0-D3(BJ)": 8.01, "r²SCAN-D4": 7.91, "B2GP-PLYP-D3(BJ)": 8.32}, "agreement": "They agree on its sign, and span 0.41 eV (5% of ωB97M-V's).", "of_which_eV": {"zero-point": -0.13, "spin–orbit": 0.0}}, "the_ion's_relaxation_from_the_neutral's_structure_in_ωB97M-V_eV": -2.23, "the_orbital_that_is_emptied_in_ωB97M-V": {"percent_on": {"Cl 3p": 95}, "rms_radius_Å": 2.1, "without_that_electron_it_is_a": "doublet"}, "notes": ["MoO2Cl2(NMe3)⁺ has 1 stretched or broken Mo–N bond (3.98 Å). Without the long bond, its pieces are MoO2Cl2 (Hirshfeld charge +0.08) and C3H9N (Hirshfeld charge +0.92).", "A spectrum is unlikely to show the adiabatic value, since that form is so unlike the neutral, and a barrier may lie between them.", "In the search's def2-SVP, the lowest form with the neutral's bonds is a doublet 1.1 eV higher, which may not be a minimum."]}, "attachment": {"vertical_electron_affinity": {"eV": {"ωB97M-V": 1.86, "PBE0-D3(BJ)": 1.68, "r²SCAN-D4": 1.45, "B2GP-PLYP-D3(BJ)": 1.33}, "agreement": "They agree on its sign, and span 0.53 eV (28% of ωB97M-V's).", "of_which_eV": {"spin–orbit": 0.0}}, "adiabatic_electron_affinity": {"eV": {"ωB97M-V": 2.41, "PBE0-D3(BJ)": 2.22, "r²SCAN-D4": 2.06, "B2GP-PLYP-D3(BJ)": 1.97}, "agreement": "They agree on its sign, and span 0.44 eV (18% of ωB97M-V's).", "of_which_eV": {"zero-point": 0.05, "spin–orbit": 0.0}}, "anion's_vertical_detachment_energy": {"eV": {"ωB97M-V": 2.79, "PBE0-D3(BJ)": 2.57, "r²SCAN-D4": 2.29, "B2GP-PLYP-D3(BJ)": 2.15}, "agreement": "They agree on its sign, and span 0.64 eV (23% of ωB97M-V's).", "of_which_eV": {"spin–orbit": 0.0}}, "the_ion's_relaxation_from_the_neutral's_structure_in_ωB97M-V_eV": -0.5, "the_extra_electron's_orbital_in_the_relaxed_anion_in_ωB97M-V": {"percent_on": {"Mo 4d": 62, "O 2p": 20, "Cl 3p": 12, "beyond the free atoms' filled and partly filled shells": 5}, "rms_radius_Å": 1.6, "without_that_electron_it_is_a": "singlet"}}, "breaking": {"a_threshold_is": "The least energy that an electron has to bring, for two parts at rest in their lowest forms. An ion can appear later than that, since no barrier or rate of breaking is calculated, and attachment happens only at the molecule's resonances, which aren't calculated either. A negative threshold means that the step gives out energy. To break a bond into neutrals or an ion pair, an electron usually has to excite the molecule first, which can take several eV more than the energy given. Only the breaks that are listed were calculated, and another, such as one within a ligand or the loss of H2 or HX, may need less.", "breaks": [{"parts": [{"species": "MoOCl2(NMe3)", "name": "dichlorooxo(trimethylamine)molybdenum", "spins": {"MoOCl2(NMe3)": "triplet", "MoOCl2(NMe3)⁺": "doublet", "MoOCl2(NMe3)⁻": "doublet"}, "in_ωB97M-V_eV": {"adiabatic ionisation energy": 7.18, "adiabatic electron affinity": 1.17}}, {"species": "O", "name": "oxygen atom", "spins": {"O": "triplet", "O⁺": "quartet", "O⁻": "doublet"}, "in_ωB97M-V_eV": {"adiabatic ionisation energy": 13.79, "adiabatic electron affinity": 1.47}}], "thresholds": [{"bond dissociation energy at 0 K": "MoO2Cl2(NMe3) → MoOCl2(NMe3) + O", "eV": {"ωB97M-V": 5.25, "PBE0-D3(BJ)": 5.36, "r²SCAN-D4": 5.94, "B2GP-PLYP-D3(BJ)": 5.96}, "agreement": "They agree on its sign, and span 0.71 eV (14% of ωB97M-V's).", "of_which_eV": {"zero-point": -0.13, "spin–orbit": 0.0}}, {"dissociative ionisation": "e⁻ + MoO2Cl2(NMe3) → MoOCl2(NMe3)⁺ + O + 2 e⁻", "eV": {"ωB97M-V": 12.43, "PBE0-D3(BJ)": 12.37, "r²SCAN-D4": 12.76, "B2GP-PLYP-D3(BJ)": 12.81}, "agreement": "They agree on its sign, and span 0.44 eV (4% of ωB97M-V's).", "of_which_eV": {"zero-point": -0.11, "spin–orbit": 0.0}, "dissociation_energy_of_MoO2Cl2(NMe3)⁺_into_these_in_ωB97M-V_eV": 4.19}, {"dissociative ionisation": "e⁻ + MoO2Cl2(NMe3) → MoOCl2(NMe3) + O⁺ + 2 e⁻", "eV": {"ωB97M-V": 19.03, "PBE0-D3(BJ)": 19.18, "r²SCAN-D4": 19.63, "B2GP-PLYP-D3(BJ)": 19.61}, "agreement": "They agree on its sign, and span 0.60 eV (3% of ωB97M-V's).", "of_which_eV": {"zero-point": -0.13, "spin–orbit": 0.0}, "dissociation_energy_of_MoO2Cl2(NMe3)⁺_into_these_in_ωB97M-V_eV": 10.79}, {"dissociative attachment": "e⁻ + MoO2Cl2(NMe3) → MoOCl2(NMe3)⁻ + O", "eV": {"ωB97M-V": 4.07, "PBE0-D3(BJ)": 4.45, "r²SCAN-D4": 5.15, "B2GP-PLYP-D3(BJ)": 5.05}, "agreement": "They agree on its sign, and span 1.08 eV (27% of ωB97M-V's).", "of_which_eV": {"zero-point": -0.17, "spin–orbit": -0.01}, "dissociation_energy_of_MoO2Cl2(NMe3)⁻_into_these_in_ωB97M-V_eV": 6.48}, {"dissociative attachment": "e⁻ + MoO2Cl2(NMe3) → MoOCl2(NMe3) + O⁻", "eV": {"ωB97M-V": 3.78, "PBE0-D3(BJ)": 3.99, "r²SCAN-D4": 4.45, "B2GP-PLYP-D3(BJ)": 4.58}, "agreement": "They agree on its sign, and span 0.80 eV (21% of ωB97M-V's).", "of_which_eV": {"zero-point": -0.13, "spin–orbit": 0.0}, "dissociation_energy_of_MoO2Cl2(NMe3)⁻_into_these_in_ωB97M-V_eV": 6.18}, {"ion pair": "e⁻ + MoO2Cl2(NMe3) → MoOCl2(NMe3)⁺ + O⁻ + e⁻", "eV": {"ωB97M-V": 10.96, "PBE0-D3(BJ)": 11.0, "r²SCAN-D4": 11.27, "B2GP-PLYP-D3(BJ)": 11.44}, "agreement": "They agree on its sign, and span 0.48 eV (4% of ωB97M-V's).", "of_which_eV": {"zero-point": -0.11, "spin–orbit": 0.0}}]}, {"parts": [{"species": "MoO2Cl(NMe3)", "name": "chlorodioxo(trimethylamine)molybdenum", "spins": {"MoO2Cl(NMe3)": "doublet", "MoO2Cl(NMe3)⁺": "singlet", "MoO2Cl(NMe3)⁻": "singlet"}, "in_ωB97M-V_eV": {"adiabatic ionisation energy": 7.16, "adiabatic electron affinity": 1.18}}, {"species": "Cl", "name": "chlorine atom", "spins": {"Cl": "doublet", "Cl⁺": "triplet", "Cl⁻": "singlet"}, "in_ωB97M-V_eV": {"adiabatic ionisation energy": 12.99, "adiabatic electron affinity": 3.59}}], "thresholds": [{"bond dissociation energy at 0 K": "MoO2Cl2(NMe3) → MoO2Cl(NMe3) + Cl", "eV": {"ωB97M-V": 3.16, "PBE0-D3(BJ)": 3.28, "r²SCAN-D4": 3.55, "B2GP-PLYP-D3(BJ)": 3.53}, "agreement": "They agree on its sign, and span 0.39 eV (12% of ωB97M-V's).", "of_which_eV": {"zero-point": -0.08, "spin–orbit": -0.04}}, {"dissociative ionisation": "e⁻ + MoO2Cl2(NMe3) → MoO2Cl(NMe3)⁺ + Cl + 2 e⁻", "eV": {"ωB97M-V": 10.32, "PBE0-D3(BJ)": 10.27, "r²SCAN-D4": 10.34, "B2GP-PLYP-D3(BJ)": 10.25}, "agreement": "They agree on its sign, and span 0.09 eV (1% of ωB97M-V's).", "of_which_eV": {"zero-point": -0.06, "spin–orbit": -0.04}, "dissociation_energy_of_MoO2Cl2(NMe3)⁺_into_these_in_ωB97M-V_eV": 2.08}, {"dissociative ionisation": "e⁻ + MoO2Cl2(NMe3) → MoO2Cl(NMe3) + Cl⁺ + 2 e⁻", "eV": {"ωB97M-V": 16.15, "PBE0-D3(BJ)": 16.26, "r²SCAN-D4": 16.58, "B2GP-PLYP-D3(BJ)": 16.41}, "agreement": "They agree on its sign, and span 0.43 eV (3% of ωB97M-V's).", "of_which_eV": {"zero-point": -0.08, "spin–orbit": -0.01}, "dissociation_energy_of_MoO2Cl2(NMe3)⁺_into_these_in_ωB97M-V_eV": 7.91}, {"dissociative attachment": "e⁻ + MoO2Cl2(NMe3) → MoO2Cl(NMe3)⁻ + Cl", "eV": {"ωB97M-V": 1.98, "PBE0-D3(BJ)": 2.39, "r²SCAN-D4": 2.79, "B2GP-PLYP-D3(BJ)": 2.69}, "agreement": "They agree on its sign, and span 0.81 eV (41% of ωB97M-V's).", "of_which_eV": {"zero-point": -0.12, "spin–orbit": -0.05}, "dissociation_energy_of_MoO2Cl2(NMe3)⁻_into_these_in_ωB97M-V_eV": 4.39}, {"dissociative attachment": "e⁻ + MoO2Cl2(NMe3) → MoO2Cl(NMe3) + Cl⁻", "eV": {"ωB97M-V": -0.42, "PBE0-D3(BJ)": -0.23, "r²SCAN-D4": -0.02, "B2GP-PLYP-D3(BJ)": 0.02}, "agreement": "They leave its sign open, as one is within 0.05 eV of zero, and span 0.44 eV (105% of ωB97M-V's).", "of_which_eV": {"zero-point": -0.08, "spin–orbit": 0.0}, "dissociation_energy_of_MoO2Cl2(NMe3)⁻_into_these_in_ωB97M-V_eV": 1.99}, {"ion pair": "e⁻ + MoO2Cl2(NMe3) → MoO2Cl(NMe3)⁺ + Cl⁻ + e⁻", "eV": {"ωB97M-V": 6.73, "PBE0-D3(BJ)": 6.75, "r²SCAN-D4": 6.77, "B2GP-PLYP-D3(BJ)": 6.74}, "agreement": "They agree on its sign, and span 0.04 eV (1% of ωB97M-V's).", "of_which_eV": {"zero-point": -0.06, "spin–orbit": 0.0}}]}, {"parts": [{"species": "MoO2Cl2", "name": "dichlorodioxomolybdenum", "spins": {"MoO2Cl2": "singlet", "MoO2Cl2⁺": "doublet", "MoO2Cl2⁻": "doublet"}, "in_ωB97M-V_eV": {"adiabatic ionisation energy": 11.66, "adiabatic electron affinity": 2.79}}, {"species": "NMe3", "name": "trimethylamine", "spins": {"NMe3": "singlet", "NMe3⁺": "doublet"}, "in_ωB97M-V_eV": {"adiabatic ionisation energy": 7.72}, "notes": ["No form of NMe3⁻ was found that holds its electron and lies less than 1 eV above NMe3, in ωB97X-D3(BJ) and without zero-point energy."]}], "thresholds": [{"bond dissociation energy at 0 K": "MoO2Cl2(NMe3) → MoO2Cl2 + NMe3", "eV": {"ωB97M-V": 0.89, "PBE0-D3(BJ)": 0.86, "r²SCAN-D4": 0.85, "B2GP-PLYP-D3(BJ)": 1.0}, "agreement": "They agree on its sign, and span 0.15 eV (17% of ωB97M-V's).", "of_which_eV": {"zero-point": -0.12, "spin–orbit": 0.0}}, {"dissociative ionisation": "e⁻ + MoO2Cl2(NMe3) → MoO2Cl2⁺ + NMe3 + 2 e⁻", "eV": {"ωB97M-V": 12.56, "PBE0-D3(BJ)": 12.33, "r²SCAN-D4": 12.23, "B2GP-PLYP-D3(BJ)": 12.96}, "agreement": "They agree on its sign, and span 0.73 eV (6% of ωB97M-V's).", "of_which_eV": {"zero-point": -0.15, "spin–orbit": 0.0}, "dissociation_energy_of_MoO2Cl2(NMe3)⁺_into_these_in_ωB97M-V_eV": 4.32}, {"dissociative ionisation": "e⁻ + MoO2Cl2(NMe3) → MoO2Cl2 + NMe3⁺ + 2 e⁻", "eV": {"ωB97M-V": 8.62, "PBE0-D3(BJ)": 8.42, "r²SCAN-D4": 8.32, "B2GP-PLYP-D3(BJ)": 8.71}, "agreement": "They agree on its sign, and span 0.39 eV (5% of ωB97M-V's).", "of_which_eV": {"zero-point": -0.16, "spin–orbit": 0.0}, "dissociation_energy_of_MoO2Cl2(NMe3)⁺_into_these_in_ωB97M-V_eV": 0.38}, {"dissociative attachment": "e⁻ + MoO2Cl2(NMe3) → MoO2Cl2⁻ + NMe3", "eV": {"ωB97M-V": -1.89, "PBE0-D3(BJ)": -1.74, "r²SCAN-D4": -1.55, "B2GP-PLYP-D3(BJ)": -1.37}, "agreement": "They agree on its sign, and span 0.52 eV (28% of ωB97M-V's).", "of_which_eV": {"zero-point": -0.15, "spin–orbit": 0.0}, "dissociation_energy_of_MoO2Cl2(NMe3)⁻_into_these_in_ωB97M-V_eV": 0.52}, {"ion pair": "e⁻ + MoO2Cl2(NMe3) → MoO2Cl2⁻ + NMe3⁺ + e⁻", "eV": {"ωB97M-V": 5.83, "PBE0-D3(BJ)": 5.82, "r²SCAN-D4": 5.91, "B2GP-PLYP-D3(BJ)": 6.33}, "agreement": "They agree on its sign, and span 0.51 eV (9% of ωB97M-V's).", "of_which_eV": {"zero-point": -0.2, "spin–orbit": 0.0}}]}], "notes": ["In ωB97M-V the lowest dissociative ionisation here is e⁻ + MoO2Cl2(NMe3) → MoO2Cl2 + NMe3⁺ + 2 e⁻, at 8.62 eV. It's the lowest in the other methods too.", "In ωB97M-V the lowest dissociative attachment here is e⁻ + MoO2Cl2(NMe3) → MoO2Cl2⁻ + NMe3, at -1.89 eV. It's the lowest in the other methods too."]}, "structures": [{"species": "MoO2Cl2(NMe3)", "spin": "singlet", "in_ωB97X-D3(BJ)": {"parts": [{"part": "Mo", "count": 1, "Hirshfeld_charge_e": 0.84}, {"part": "O", "count": 2, "distances_Å": {"Mo–O": 1.669}, "Hirshfeld_charge_e": -0.32}, {"part": "Cl", "count": 1, "distances_Å": {"Mo–Cl": 2.327}, "Hirshfeld_charge_e": -0.22}, {"part": "Cl", "count": 1, "distances_Å": {"Mo–Cl": 2.285}, "Hirshfeld_charge_e": -0.22}, {"part": "NMe3", "count": 1, "distances_Å": {"Mo–N": 2.338}, "Hirshfeld_charge_e": 0.24}], "angles_degrees": {"Cl–Mo–Cl": [90], "Cl–Mo–N": [81, 171], "Cl–Mo–O": [102, 122, 123], "N–Mo–O": [83], "O–Mo–O": [110]}, "zero_point_energy_eV": 3.674, "atoms_Å": "Mo 0.000 0.000 0.000; O 1.258 -0.660 0.875; O -0.067 -0.693 -1.516; Cl -0.852 2.119 0.446; Cl -1.822 -0.929 1.020; C 1.195 2.116 -2.071; N 1.701 1.283 -0.960; C 2.378 2.130 0.043; C 2.687 0.320 -1.506; H 0.492 2.861 -1.683; H 0.679 1.473 -2.796; H 2.035 2.628 -2.570; H 1.673 2.872 0.436; H 3.237 2.647 -0.418; H 2.734 1.497 0.867; H 3.523 0.868 -1.974; H 3.069 -0.310 -0.693; H 2.200 -0.316 -2.254"}}, {"species": "MoO2Cl2(NMe3)⁺", "spin": "doublet", "⟨S²⟩_in_ωB97M-V": 0.75, "starts_relaxed": {"by the learned potential": 24, "by DFT": 3}, "in_ωB97X-D3(BJ)": {"parts": [{"part": "Mo", "count": 1, "Hirshfeld_charge_e": 0.89, "Hirshfeld_spin": 0.0}, {"part": "O", "count": 1, "distances_Å": {"Mo–O": 1.67}, "Hirshfeld_charge_e": -0.33, "Hirshfeld_spin": 0.01}, {"part": "O", "count": 1, "distances_Å": {"Mo–O": 1.662}, "Hirshfeld_charge_e": -0.3, "Hirshfeld_spin": 0.0}, {"part": "Cl", "count": 2, "distances_Å": {"Mo–Cl": 2.219}, "Hirshfeld_charge_e": -0.09, "Hirshfeld_spin": 0.0}, {"part": "NMe3", "count": 1, "distances_Å": {"Mo–N": 3.976}, "Hirshfeld_charge_e": 0.92, "Hirshfeld_spin": 0.99}], "angles_degrees": {"Cl–Mo–Cl": [113], "Cl–Mo–N": [121, 124], "Cl–Mo–O": [109, 110], "N–Mo–O": [39, 66], "O–Mo–O": [105]}, "zero_point_energy_eV": 3.543, "atoms_Å": "Mo 0.000 0.000 0.000; O 1.447 0.663 0.507; O 0.070 0.015 -1.661; Cl -1.680 1.279 0.683; Cl -0.153 -2.094 0.717; C 2.371 2.529 -1.976; N 3.341 1.604 -1.438; C 4.233 2.038 -0.389; C 3.461 0.268 -1.970; H 1.993 3.171 -1.168; H 1.555 1.981 -2.463; H 2.881 3.171 -2.720; H 3.767 1.759 0.575; H 4.359 3.128 -0.426; H 5.199 1.521 -0.480; H 4.207 0.289 -2.789; H 3.824 -0.409 -1.185; H 2.496 -0.065 -2.371"}}, {"species": "MoO2Cl2(NMe3)⁻", "spin": "doublet", "⟨S²⟩_in_ωB97M-V": 0.75, "starts_relaxed": {"by the learned potential": 24, "by DFT": 2}, "in_ωB97X-D3(BJ)": {"parts": [{"part": "Mo", "count": 1, "Hirshfeld_charge_e": 0.65, "Hirshfeld_spin": 0.75}, {"part": "O", "count": 2, "distances_Å": {"Mo–O": 1.713}, "Hirshfeld_charge_e": -0.46, "Hirshfeld_spin": 0.06}, {"part": "Cl", "count": 1, "distances_Å": {"Mo–Cl": 2.402}, "Hirshfeld_charge_e": -0.35, "Hirshfeld_spin": 0.05}, {"part": "Cl", "count": 1, "distances_Å": {"Mo–Cl": 2.387}, "Hirshfeld_charge_e": -0.41, "Hirshfeld_spin": 0.05}, {"part": "NMe3", "count": 1, "distances_Å": {"Mo–N": 2.382}, "Hirshfeld_charge_e": 0.02, "Hirshfeld_spin": 0.03}], "angles_degrees": {"Cl–Mo–Cl": [92], "Cl–Mo–N": [85, 177], "Cl–Mo–O": [98, 118], "N–Mo–O": [83], "O–Mo–O": [121]}, "zero_point_energy_eV": 3.619, "atoms_Å": "Mo 0.000 0.000 0.000; O 1.268 -0.558 1.008; O -0.189 -0.595 -1.595; Cl -0.989 2.126 0.520; Cl -1.801 -1.181 1.030; C 1.221 2.093 -2.088; N 1.751 1.273 -0.995; C 2.399 2.112 0.018; C 2.703 0.286 -1.518; H 0.498 2.812 -1.682; H 0.701 1.436 -2.799; H 2.038 2.635 -2.606; H 1.668 2.830 0.412; H 3.263 2.656 -0.414; H 2.738 1.469 0.842; H 3.564 0.789 -2.003; H 3.052 -0.341 -0.687; H 2.183 -0.353 -2.243"}}], "notes_on_the_results": {"doubts": ["ωB97M-V lies 0.41 eV outside the other functionals' range for e⁻ + MoO2Cl2(NMe3) → MoO2Cl(NMe3)⁻ + Cl (and over 0.3 eV for 1 more threshold), so the main value is unsure. In smaller compounds of transition metals where it did so, CCSD(T) usually lay towards the others.", "The singlet of MoOCl2(NMe3) lies too close to its triplet to be sure of its spin.", "The methods disagree on the spin of MoO2Cl(NMe3)⁻: the triplet is lower in PBE0-D3(BJ) and r²SCAN-D4, by up to 0.15 eV. The relaxed MoO2Cl(NMe3)⁻ is taken as the singlet in every method.", "In the reference determinant of B2GP-PLYP-D3(BJ), MoO2Cl2(NMe3)⁺ at the neutral's structure is a mixture of spins (⟨S²⟩ is 1.01, against 0.75 for a pure doublet), which makes B2GP-PLYP-D3(BJ) less sure."]}, "run_times": ["ωB97X-D3(BJ) relaxations of a neutral species, with its vibrations, and its single points in four functionals and with spin–orbit coupling, and its ions at that structure, its Hartree–Fock orbitals and its dipole in small fields, in PySCF, 3 runs (17 to 18 atoms): 1,495 to 2,435 s each on 8 vCPUs (AMD EPYC).", "search over the ions' shapes, conformers and spins, with the learned potential OrbMol-v2, 5 runs (5 to 18 atoms): 21 to 122 s each on 4 vCPUs (AMD EPYC).", "ωB97X-D3(BJ) relaxations of a cation, with its vibrations, and its single points in four functionals and with spin–orbit coupling, in PySCF, 3 runs (17 to 18 atoms): 987 to 1,828 s each on 8 vCPUs (AMD EPYC).", "ωB97X-D3(BJ) relaxations of an anion, with its vibrations, and its single points in four functionals and with spin–orbit coupling, in PySCF, 3 runs (17 to 18 atoms): 2,359 to 3,375 s each on 8 vCPUs (AMD EPYC).", "search over shapes, conformers and spins, with the learned potential OrbMol-v2, 2 runs (17 atoms): 50 to 170 s each on 4 vCPUs (AMD EPYC, Intel Xeon).", "ωB97X-D3(BJ) relaxations of a neutral species, with its vibrations, and its single points in four functionals and with spin–orbit coupling, and its ions at that structure, its Hartree–Fock orbitals and its dipole in small fields, in PySCF, 4 runs (1 to 13 atoms): 20 to 1,009 s each on 4 vCPUs (AMD EPYC).", "ωB97X-D3(BJ) relaxations of a cation, with its vibrations, and its single points in four functionals and with spin–orbit coupling, in PySCF, 4 runs (1 to 13 atoms): 7 to 1,059 s each on 4 vCPUs (AMD EPYC).", "ωB97X-D3(BJ) relaxations of an anion, with its vibrations, and its single points in four functionals and with spin–orbit coupling, in PySCF, 3 runs (1 to 5 atoms): 10 to 592 s each on 4 vCPUs (AMD EPYC).", "ωB97X-D3(BJ) relaxations of an anion, in PySCF (13 atoms): 129 s on 4 vCPUs (AMD EPYC)."]}